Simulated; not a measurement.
{"formula": "ZrNiCuAl", "space_group": "P6_3mc", "property": "Bader charges", "method": {"name": "r²SCAN, with Bader's analysis of the density", "program": "our DFT code", "known_error": "In our tests on over 100 crystals, our DFT code's and VASP's mean charges of an element differed by 0.01 e in the median, and by about 0.3 e at most, in perchlorates, where our DFT code's match a calculation with all the electrons."}, "notes": ["A Bader charge is not an oxidation state: in a salt it's usually smaller, and in an alloy it also counts how the atoms share the space.", "Our own script averages the atoms' charges, and gives any maximum of the density on a bond between two like atoms of a non-metal or metalloid to those atoms.", "Electrons between the atoms, as in an electride, count as an atom's unless the density has a maximum there."], "caution": "The crystal's structure or ground state is in some doubt; see the notes after the results.", "values": {"mean_charges_e": {"Zr": 1.6, "Ni": -1.78, "Cu": -1.25, "Al": 1.43}, "mean_basin_volumes_Å3": {"Zr": 13.9, "Ni": 19.1, "Cu": 17.4, "Al": 9.0}}, "structure": {"cell": {"a": 4.148, "c": 7.983}, "sites": [["Zr", "2b", "1/3", "2/3", 0], ["Ni", "2b", "1/3", "2/3", 0.334], ["Cu", "2b", "1/3", "2/3", 0.6666], ["Al", "2a", 0, 0, 0.2639]], "relaxed_in": "r²SCAN", "starting_structure": "a calculated one from the Open Quantum Materials Database"}, "ground_state": {"method": "r²SCAN", "program": "our DFT code", "energy_above_hull_meV_per_atom": 8, "magnetic_order": "ferromagnetic", "kind_of_order_is_decided_in_this_method": false}, "notes_on_the_results": {"notes": ["The remaining notes are on the crystal's structure and ground state.", "The magnetic order is undecided, since the lowest states are too close to rank with confidence. DFT often gives a metal weak moments that the real one lacks, so this one's may not be real."]}, "run_times": {"this_property": ["Our DFT code, r²SCAN single point with Bader charges (8 atoms, 1,008 k-points, spin-polarised): 3.8 min on 4 vCPUs (Intel Xeon)."]}}